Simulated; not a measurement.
{"formula": "Hf3ZrO8", "space_group": "P1", "property": "point defect", "of": {"defect": "F on O's site", "site": ["O", "1a", 0.3373, 0.6371, 0.6027]}, "method": {"name": "HSE06 supercell at one k-point, with the atoms held where r²SCAN left them after a search in PBEsol, and corrected for its size", "program": "VASP 6.6.1, with our DFT code for the band gap and the permittivities, and pydefect 0.10.1 for the correction", "known_error": "Twenty donors' levels were 0.13 eV from measured ones on average, but the eight deeper than 0.1 eV were 0.3 off and the worst 1.2."}, "notes": ["Only the nearest neighbours are listed, so longer bonds may be left out.", "The remaining notes are on the crystal's structure and ground state.", "The gap in r²SCAN is typically 20 to 30% too narrow, by our tests."], "caution": "Some of these results are doubtful; see the notes after them.", "structure": {"cell": {"a": 5.041, "b": 5.069, "c": 5.256, "alpha": 90.09, "beta": 90.01, "gamma": 90.15}, "sites": [["Hf", "1a", 0, 0, 0], ["Hf", "1a", 0, 0.5007, 0.4353], ["Hf", "1a", 0.5346, 0.5004, 0.9356], ["Zr", "1a", 0.5329, 0.0008, 0.4989], ["O", "1a", 0.1954, 0.1417, 0.3358], ["O", "1a", 0.2008, 0.6429, 0.1035], ["O", "1a", 0.3369, 0.1406, 0.8374], ["O", "1a", 0.3373, 0.6371, 0.6027], ["O", "1a", 0.7301, 0.2514, 0.1981], ["O", "1a", 0.7312, 0.7498, 0.2353], ["O", "1a", 0.8069, 0.2504, 0.7001], ["O", "1a", 0.8076, 0.7491, 0.7367]], "relaxed_in": "r²SCAN", "starting_structure": "an ordered model of a disordered alloy, made by putting other elements into a structure from the Materials Project or the Crystallography Open Database and relaxing it with the learned potential PET-OMat"}, "values": {"host_band_gap_eV": 5.78, "stable_charges": [1, 0, -1], "transition_levels": [{"charges": "+1/0", "above_valence_band_eV": 5.28, "below_conduction_band_eV": 0.5}, {"charges": "0/-1", "above_valence_band_eV": 5.5, "below_conduction_band_eV": 0.28}]}, "ground_state": {"method": "r²SCAN", "program": "our DFT code", "energy_above_hull_meV_per_atom": 20, "magnetic_order": "none"}, "repeats": [{"of": "the study of a defect in HSE06", "report": ["Our DFT code repeated one HSE06 run for each charge that counts, on the structure that was picked from VASP's runs, with its own PAW files. Counting from the valence-band top, it has (+1/0) at 5.34 eV (5.28 eV); (0/−1) at 5.51 eV (5.50 eV). VASP's values are in brackets. The gap, the step from the supercell's k-point to the true valence-band top and the permittivity weren't repeated. Our DFT code's orbitals weren't examined, so VASP's runs decide which states count."], "run_times": {"this_calculation": ["Our DFT code, HSE06 single point, 4 runs (96 atoms, 1 k-point): from 58 s (charged cell) to 4.3 min (spin-polarised) on 16 vCPUs (AMD EPYC), summing to 8.6 min.", "pydefect, finite-size charge corrections, 2 runs: 2 to 3 s each on 4 vCPUs (AMD EPYC).", "Our DFT code, r²SCAN single point with band energies (12 atoms, 128 k-points, bands at 26 k-points): 20 s on 4 vCPUs (AMD EPYC).", "Together these used 2.3 vCPU-hours."]}}], "notes_on_the_results": {"notes": ["Charges from +1 to −1 were calculated, in a supercell of 96 atoms whose images lie 10.5 Å apart. There, at one mean-value k-point, away from Γ, VASP relaxed eleven defect structures with PBEsol, and then, with r²SCAN, the best at each charge that the defect held. A relaxation stops, often at its first step in the second functional, once it is predicted to gain under 4 meV more in the first or 8 meV in the second, and that gain is counted. One that runs out of steps may have up to 50 meV left. The size correction (after Kumagai and Oba) uses a static permittivity of 20 to 25 by axis. Of three sites it is on the one that is lowest at a charge of +1, by 0.41 and 0.42 eV in PBEsol. Its other charges were started only there, and on another site its levels may differ. Of the eight sites that O has, only three were calculated.", "VASP then ran HSE06 on four of the defect's structures and on the perfect cell, with the atoms held. Those are the states that were stable in r²SCAN or might become so, and the hybrid hasn't tested any other charge. The valence-band top is the perfect cell's highest level, moved by r²SCAN's step from its k-point to the true top, and the gap of 5.8 eV is HSE06's by our DFT code. These values leave out spin–orbit coupling, which narrows the ground state's gap by 0.03 eV.", "As the Fermi level rises through the gap, the defect's charge goes from +1 to 0, then −1. (+1/0) lies 5.28 eV above the valence-band top and 0.50 eV below the conduction-band bottom. (0/−1) lies 5.50 eV above the valence-band top and 0.28 eV below the conduction-band bottom.", "Counting from the valence-band top, the study from r²SCAN's energies, in the same gap, has (+1/0) at 5.07 eV; (0/−1) unsettled at 5.50 eV. That study's energy at a charge of 0 isn't plain r²SCAN's, whose self-interaction tends to spread a carrier. The trapped electron's energy is taken from its orbital, as calculated in the same structure without that carrier.", "At a charge of +1, it has 2 Hf at 2.13 to 2.28 Å, 1 Zr at 2.32 Å and 1 O at 2.50 Å, where O had 2 Hf at 2.03 to 2.13 Å, 1 Zr at 2.16 Å and 1 O at 2.54 Å. At a charge of 0, with one unpaired electron and 69% of the atoms' spin on one Zr, it has 2 Hf at 2.12 to 2.24 Å, 1 Zr at 2.37 Å and 1 O at 2.54 Å, where O had 2 Hf at 2.03 to 2.13 Å, 1 Zr at 2.16 Å and 1 O at 2.54 Å. At a charge of −1, it has 2 Hf at 2.14 to 2.37 Å, 1 Zr at 2.18 Å and 3 O at 2.53 to 2.56 Å, where O had 2 Hf at 2.03 to 2.13 Å, 1 Zr at 2.16 Å and 1 O at 2.72 Å, and lies 0.5 Å off the site.", "With self-interaction taken out, the study in r²SCAN traps an electron 0.71 eV from the conduction-band bottom, at a charge of 0. Methods can differ by half an eV or more on such a carrier, even on one structure.", "The charge 0 is stable by only 0.11 eV, which is within this method's error, so it may not be stable at all. In the study in r²SCAN, the last electron at a charge of −1 is bound hardly more deeply, if at all, than one that traps itself in the perfect crystal, which gains 0.44 eV with its self-interaction avoided. So it may belong or pass to the host, and that charge may not be stable. HSE06 often makes so wide a gap too narrow, by a few tenths of an eV or, in the widest, by over 2 eV, so levels may lie further from one edge or both than is given, and one just inside the true gap may be missed."]}, "run_times": {"this_property": ["Our DFT code, r²SCAN single point (12 atoms, 90 k-points): 11 s on 4 vCPUs (AMD EPYC).", "Our DFT code, HSE06 single point with band energies (12 atoms, 36 k-points, bands at 2 k-points): 37 s on 16 vCPUs (AMD EPYC).", "Our DFT code, r²SCAN single point with band energies (12 atoms, 128 k-points, bands at 4 k-points): 13 s on 4 vCPUs (AMD EPYC).", "Our DFT code, r²SCAN DFPT Γ-point phonons, permittivity and Born charges with their ground state (12 atoms, 90 k-points, 90-point k-mesh for the density and further k-points of its own for the field's response): 76 s on 16 vCPUs (Intel Xeon).", "pydefect, finite-size charge corrections, 19 runs: 2 to 3 s each on 4 vCPUs (AMD EPYC), summing to 46 s.", "Its runs, timed or not, include those on the perfect crystal, and the semilocal search for the defect's structures."]}}